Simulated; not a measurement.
{"formula": "La2Ag", "space_group": "I4/mmm", "property": "Bader charges", "method": {"name": "r²SCAN, with Bader's analysis of the density", "program": "our DFT code", "known_error": "In our tests on over 100 crystals, our DFT code's and VASP's mean charges of an element differed by 0.01 e in the median, and by about 0.3 e at most, in perchlorates, where our DFT code's match a calculation with all the electrons."}, "notes": ["A Bader charge is not an oxidation state: in a salt it's usually smaller, and in an alloy it also counts how the atoms share the space.", "Our own script averages the atoms' charges, and gives any maximum of the density on a bond between two like atoms of a non-metal or metalloid to those atoms.", "Electrons between the atoms, as in an electride, count as an atom's unless the density has a maximum there.", "The remaining notes are on the crystal's structure and ground state.", "r²SCAN can give a metal moments that are too large, or that the real one lacks, and can choose the wrong order."], "values": {"mean_charges_e": {"La": 0.72, "Ag": -1.42}, "mean_basin_volumes_Å3": {"La": 31.2, "Ag": 32.1}}, "structure": {"cell": {"a": 3.832, "c": 12.891}, "sites": [["La", "4e", 0, 0, 0.3548], ["Ag", "2a", 0, 0, 0]], "relaxed_in": "r²SCAN", "starting_structure": "a calculated one from the Alexandria database"}, "ground_state": {"method": "r²SCAN", "program": "our DFT code", "energy_above_hull_meV_per_atom": 0, "magnetic_order": "ferromagnetic"}, "run_times": {"this_property": ["Our DFT code, r²SCAN single point with Bader charges (3 atoms, 2,304 k-points, spin-polarised): 59 s on 4 vCPUs (AMD EPYC)."]}}